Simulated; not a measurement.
{"formula": "Hg3Ni3PdO8", "space_group": "C2/m", "property": "magnetic ground state among collinear orders", "method": {"name": "r²SCAN+U (U = 2.4 eV on Ni)", "program": "dft", "known_error": "On oxides and halides with a U in our tests, it told rightly whether a magnet has a net moment or is an antiferromagnet in 158 of 184, missed measured ordered moments by 0.3 μB on average, and gave an order to 10 of 11 that really have none. Its competing phases and elements may have used any of our builds. Put on one zero, their energies agreed within 0.13 meV per atom in nine of ten, but about one magnetic run in fifty ended in another state."}, "notes": ["The moments are spins alone, and a site's is that within a sphere whose radius is about 0.4 of its atom's shortest bond.", "A label such as Ni1 counts that element's sites, in the structure's order.", "The values with spin–orbit coupling rest on a further run, with no atom moved and the spins started along c. All the others leave it out.", "In our tests on oxides of divalent Mn or Ni, the gap in r²SCAN with a U was mostly too narrow, by up to 1.8 eV."], "caution": "Some of these results are doubtful; see the notes after them.", "structure": {"cell": {"a": 10.683, "b": 6.141, "c": 7.93, "beta": 132.67}, "sites": [["Hg", "2a", 0, 0, 0], ["Hg", "4e", 0.25, 0.25, 0], ["Ni", "2d", 0, 0.5, 0.5], ["Ni", "4f", 0.25, 0.25, 0.5], ["Pd", "2c", 0, 0, 0.5], ["O", "4i", 0.2383, 0, 0.3163], ["O", "4i", 0.2501, 0, 0.6767], ["O", "8j", 0.0128, 0.2447, 0.6788]], "relaxed_in": "r²SCAN+U (U = 2.4 eV on Ni)", "starting_structure": "a calculated one from the Alexandria database"}, "values": {"magnetic_order": "antiferromagnetic", "kind_of_order_is_decided_in_this_method": true, "net_moment_μB_per_formula_unit": 0.0, "site_moments_μB": {"Ni1": [1.68, -1.68], "Ni2": [1.67, -1.67], "O1": [0.03, -0.03], "O3": [0.05, -0.05, 0.02, -0.02]}, "with_spin_orbit": {"sizes_of_spin_moments_μB": {"Ni": 1.67}}, "without_it_on_the_same_k_points": {"sizes_of_spin_moments_μB": {"Ni": 1.67}}, "list_of_orders": [{"order": "spins opposed in none of the Ni2–Ni2 pairs at 3.07 Å, half of the Ni1–Ni2 pairs at 3.08 Å and none of the Ni2–Ni2 pairs at 5.83 Å", "energy_meV_per_magnetic_atom": -8.8}, {"order": "the ground state's order (spins opposed in all of the Ni2–Ni2 pairs at 3.07 Å, half of the Ni1–Ni2 pairs at 3.08 Å and none of the Ni2–Ni2 pairs at 5.83 Å)", "energy_meV_per_magnetic_atom": -8.7}, {"order": "spins opposed in all of the Ni2–Ni2 pairs at 3.07 Å, half of the Ni1–Ni2 pairs at 3.08 Å and all of the Ni2–Ni2 pairs at 5.83 Å", "energy_meV_per_magnetic_atom": -8.6}, {"order": "parallel spins", "energy_meV_per_magnetic_atom": 0}]}, "ground_state": {"method": "r²SCAN+U", "program": "dft", "energy_above_hull_meV_per_atom": 49}, "notes_on_the_results": {"notes": ["By their coarse meshes of k-points, the list's energies can be several meV off.", "Spins are opposed in all of the Ni2–Ni2 pairs at 3.07 Å and in half of the Ni1–Ni2 pairs at 3.08 Å. The spins form (010) layers 1.5 Å apart, two up and two down.", "This is the lowest state found from 11 collinear starts. The list's distances and energies, per Ni, are from rougher runs with fewer k-points, on the structure relaxed from parallel spins. With the two compared states relaxed and with the full k-points, this state lies 9.0 meV per Ni below parallel spins. The order that is lowest in the list has no final run to set against this one, so the pattern of the opposed spins is in doubt. The list leaves out further states, from −8.3 up."]}}